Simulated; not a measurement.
{"formula": "V4GaSnN2", "space_group": "P-6m2", "property": "magnetic ordering temperature, exchange couplings and magnons", "method": {"name": "r²SCAN linear response, with a classical Monte Carlo", "program": "The DFT code and UppASD 6.0.2"}, "notes": ["The spins are turned slightly, with all the electrons free to relax, and the energy is mapped on E = −Σ J e·e over pairs of unit vectors, so a positive J favours parallel spins.", "The Curie–Weiss temperature is much rougher than an ordering temperature, and can have the wrong sign where couplings compete.", "A coupling's neighbours are the number of such pairs that an atom of its first site has, on average.", "An element's sites are numbered as they come in the structure.", "The values leave out spin–orbit coupling.", "The remaining notes are on the crystal's structure and ground state.", "r²SCAN can give a metal moments that are too large, or that the real one lacks, and can choose the wrong order."], "caution": "Some of these results are doubtful; see the notes after them.", "structure": {"cell": {"a": 3.06, "c": 12.647}, "sites": [["V", "2g", 0, 0, 0.3206], ["V", "2h", "1/3", "2/3", 0.1631], ["Ga", "1a", 0, 0, 0], ["Sn", "1d", "1/3", "2/3", 0.5], ["N", "2i", "2/3", "1/3", 0.2433]], "relaxed_in": "r²SCAN", "starting_structure": "a calculated one from the Open Quantum Materials Database"}, "values": {"neel_temperature_K": 411, "mean_field_temperature_K": 809, "curie_weiss_temperature_K": -641, "model_keeps_the_order": true, "magnon_bandwidth_meV": 439, "mean_spins_with_what_they_induce_μB": {"V1": 1.35, "V2": 1.23}, "chief_couplings": [{"pair": "V1–V2", "distance_Å": 2.66, "neighbours": 3, "spins": "opposed", "J_meV": -56.8}, {"pair": "V1–V2", "distance_Å": 4.06, "neighbours": 3, "spins": "opposed", "J_meV": -6.8}, {"pair": "V1–V2", "distance_Å": 5.08, "neighbours": 6, "spins": "opposed", "J_meV": 2.1}, {"pair": "V1–V1", "distance_Å": 3.06, "neighbours": 6, "spins": "parallel", "J_meV": 6.9}, {"pair": "V1–V1", "distance_Å": 4.54, "neighbours": 1, "spins": "parallel", "J_meV": 45.2}, {"pair": "V1–V1", "distance_Å": 6.12, "neighbours": 6, "spins": "parallel", "J_meV": -5.2}, {"pair": "V2–V2", "distance_Å": 3.06, "neighbours": 6, "spins": "parallel", "J_meV": 1.2}, {"pair": "V2–V2", "distance_Å": 4.13, "neighbours": 1, "spins": "opposed", "J_meV": -14.2}, {"pair": "V2–V2", "distance_Å": 5.14, "neighbours": 6, "spins": "opposed", "J_meV": -5.9}]}, "ground_state": {"method": "r²SCAN", "program": "dft", "energy_above_hull_meV_per_atom": 89, "magnetic_order": "antiferromagnetic"}, "notes_on_the_results": {"notes": ["In this calculation it is a metal.", "All of one atom's couplings add up to: V1 +206, V2 +212 meV. In such a sum each counts as positive where it favours this order. The model fades them out between 12 and 24 Å, and each sum is of the faded ones, though the chief couplings are given whole. Couplings that aren't listed change these sums markedly. In the model, parallel spins lie 190 meV per spin above this order, with the structure held.", "In the model this order is stable against every small turn, so no spiral, canting or other order lies lower.", "Couplings that oppose this order cancel 34% of those that favour it. The Monte Carlo's figure is sensitive to errors in that share.", "The magnons are from linear spin-wave theory without anisotropy, and long waves travel at 50 km/s in the fastest direction. The long waves' speed in the slowest direction couldn't be settled. But the long waves depend too much on distant couplings for that to be given as a value. The higher magnons would be broadened by the electrons' spin flips.", "The response is on a k-mesh of 512 points, with a smearing of 0.1 eV.", "A metal's distant couplings converge slowly. In our test on 142 metals of up to 16 atoms, by the force theorem, a k-mesh 1.5 times as fine, with the couplings faded out by 36 Å, changed the mean-field temperature by a median 1%. It changed those stiffnesses and magnon speeds that we would give as values by a median 3%, and one in ten by over 14%, and it reversed the order's stability against small turns in 9 of the metals."]}, "run_times": {"this_property": ["r²SCAN single point (16 atoms, 162 k-points, spin-polarised, light settings): 17 s on 4 vCPUs (Intel Xeon).", "r²SCAN single point with exchange couplings (16 atoms, 512 k-points, spin-polarised): 26 min on 16 vCPUs (Intel Xeon).", "UppASD, classical Heisenberg Monte Carlo temperature scan with the model's ground state and spin waves (8 spins and 9,072 couplings per cell, supercells of some thousands of spins): 15 min on 4 vCPUs (AMD EPYC).", "Together these used 8.0 vCPU-hours."]}}